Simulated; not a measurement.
{"formula": "VFe3", "space_group": "Fm-3m", "property": "magnetic ground state among collinear orders", "method": {"name": "r²SCAN", "program": "our DFT code", "known_error": "On metals of V to Ni other than oxides and halides in our tests, it told rightly whether a magnet has a net moment or is an antiferromagnet in 82 of 96, made strong magnets' net moments 14% too large on average, and gave moments to 13 of 22 that have no magnetic order. Its competing phases and elements may have used any of our builds. Put on one zero, their energies agreed within 0.13 meV per atom in nine of ten, but about one magnetic run in fifty ended in another state."}, "notes": ["The moments are spins alone, and a site's is that within a sphere whose radius is about 0.4 of its atom's shortest bond.", "A label such as Fe1 counts that element's sites, in the structure's order.", "The polarisation is averaged over about 0.1 eV.", "Moments that are too large can reverse the polarisation's sign, as they do in iron.", "r²SCAN puts the magnetic metals Cr, Fe and Co too low in energy beside many of their compounds, so one that has been made can seem unstable, most of all where that element is among its competing phases.", "In our tests r²SCAN made most magnetic metals' net moments too large, a few by over half. A weak moment can be several times too large, and even a large one may not be real."], "caution": "Some of these results are doubtful; see the notes after them.", "structure": {"cell": {"a": 5.783}, "sites": [["V", "4a", 0, 0, 0], ["Fe", "4b", 0.5, 0.5, 0.5], ["Fe", "8c", 0.25, 0.25, 0.25]], "relaxed_in": "r²SCAN", "starting_structure": "a calculated one from the Open Quantum Materials Database"}, "values": {"magnetic_order": "ferrimagnetic", "kind_of_order_is_decided_in_this_method": true, "net_moment_μB_per_formula_unit": 5.45, "magnetisation_T": 1.31, "site_moments_μB": {"V": -1.65, "Fe1": 2.68, "Fe2": 2.57}, "spin_polarisation_at_fermi_level_percent": 26, "list_of_orders": [{"order": "the ground state's order (spins opposed in all of the Fe2–V pairs at 2.50 Å, none of the Fe1–Fe2 pairs at 2.50 Å and all of the Fe1–V pairs at 2.89 Å)", "energy_meV_per_magnetic_atom": 0}, {"order": "spins opposed in 1/4 of the Fe1–Fe2 pairs at 2.50 Å (no moment on V)", "energy_meV_per_magnetic_atom": 199}, {"order": "spins opposed in half of the Fe2–V pairs at 2.50 Å, half of the Fe1–Fe2 pairs at 2.50 Å and 1/3 of the Fe1–V pairs at 2.89 Å (0.3 μB on V)", "energy_meV_per_magnetic_atom": 273}]}, "ground_state": {"method": "r²SCAN", "program": "our DFT code", "energy_above_hull_meV_per_atom": 12}, "repeats": [{"of": "relaxation and ground state", "report": ["VASP relaxed VFe₃ again in r²SCAN, from our DFT code's structure but with its own starting spins, with VASP's own PAW files and energies of the elements. Our DFT code's values are in brackets.", "It has space group Fm-3m, with a = 5.778 Å (5.783 Å).", "Formation energy: −0.104 eV per atom (−0.103).", "Volume: 12.05 Å³ per atom (12.09).", "Gap: 0.00 eV (0.00).", "Net moment: 5.45 μB per formula unit (5.45).", "Largest site moment: 2.67 μB (2.68).", "Magnetism: ferrimagnetic, with a net moment of 5.45 μB per formula unit (μ₀M = 1.316 T). Spins are opposed in all of the Fe2–V pairs at 2.50 Å and in all of the Fe1–V pairs at 2.89 Å. The moments within atomic spheres, whose radii are about 0.4 of each atom's shortest bond and so grow with it, are V −1.63, Fe1 2.67, Fe2 2.56 μB.", "This is the lowest state found from 12 collinear starts. On the structure relaxed from parallel spins, rougher runs with fewer k-points give the states these energies in meV per V or Fe atom, by the share of pairs that are opposed: this order (all of Fe2–V at 2.50 Å, none of Fe1–Fe2 at 2.50 Å and all of Fe1–V at 2.89 Å), 0; 1/4 of Fe1–Fe2 at 2.50 Å (0.1 μB on V), +198; half of Fe2–V at 2.50 Å, half of Fe1–Fe2 at 2.50 Å and 1/3 of Fe1–V at 2.89 Å (0.2 μB on V), +272. Some spins of a parallel start turned over by themselves, so there is no relaxed parallel state to compare with. The list leaves out further states, from +293 up."], "run_times": {"this_calculation": ["VASP, r²SCAN single point, 14 runs (light settings): from 75 s (4 atoms, 5×5×5 k-mesh, spin-polarised) to 3.3 h (8 atoms, 432 k-points, spin-polarised) on 4 vCPUs, summing to 9.0 h.", "VASP, r²SCAN single point (8 atoms, 490 k-points, spin-polarised): 57 min on 16 vCPUs (AMD EPYC).", "The learned potential PET-OMat, finite-difference Hessian to precondition DFT's relaxation, 4 runs: from 9 s (4 atoms) to 13 s (8 atoms) on 4 vCPUs, summing to 42 s.", "VASP, r²SCAN relaxation (4 atoms, 432 k-points, spin-polarised, 2 steps): 4.2 min on 4 vCPUs (AMD EPYC).", "VASP, r²SCAN relaxation, 3 runs (spin-polarised): from 7.7 min (4 atoms, 13×13×13 k-mesh, 2 steps) to 62 min (8 atoms, 490 k-points, 2 steps) on 16 vCPUs (AMD EPYC), summing to 1.7 h.", "VASP, r²SCAN single point with band energies (4 atoms, 13×13×13 k-mesh, bands at 96 k-points, spin-polarised): 3.1 min on 16 vCPUs (AMD EPYC).", "Together these used 80 vCPU-hours."]}}], "notes_on_the_results": {"notes": ["By their coarse meshes of k-points, the list's energies can be several meV off.", "The crystal lies 12 meV per atom above another structure of this formula, one from our own calculations in space group Immm.", "Spins are opposed in all of the Fe2–V pairs at 2.50 Å and in all of the Fe1–V pairs at 2.89 Å.", "This is the lowest state found from 12 collinear starts. The list's distances and energies, per V or Fe atom, are from rougher runs with fewer k-points, on the structure relaxed from parallel spins. Some spins of a parallel start turned over by themselves, so there is no relaxed parallel state to compare with. The list leaves out further states, from +294 up."]}}